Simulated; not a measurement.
{"formula": "Ba2(BO3)I", "space_group": "P-3m1", "property": "refractive index and optical absorption", "method": {"name": "r²SCAN by independent particles, moved to HSE06's gap, without excitons, local fields, phonons or spin–orbit coupling", "program": "dft", "known_error": "In our tests on 54 crystals with direct gaps over 1.2 eV, it missed the refractive index measured below the gap by 3% on average, while Abbe numbers were about a quarter too high, and absorption near the edge was often only half the measured."}, "notes": ["If p, d or f levels of I form a band edge, spin–orbit coupling mixes them, which can brighten a weak or forbidden transition, though not one that parity forbids, and can shrink the spread between polarisations.", "The remaining notes are on the crystal's structure and ground state.", "The gap in r²SCAN is typically 20 to 30% too narrow, by our tests."], "values": {"refractive_index_at_long_wavelengths": 1.8, "electronic_permittivity": 3.24, "refractive_index_at_589_nm": 1.83, "refractive_index_at_589_nm_by_polarisation": {"across c": 1.84, "along c": 1.81}, "birefringence_at_long_wavelengths": 0.024, "birefringence_at_589_nm": 0.025, "abbe_number": 38, "onset_of_direct_absorption_at_1_per_μm_eV": 5.88, "onset_above_band_gap_eV": 0.66, "onset_of_direct_absorption_at_10_per_μm_eV": 6.25, "direct_absorption_at_589_nm_per_μm": 0, "efficiency_of_an_ideal_solar_cell_0.5_μm_thick_by_direct_absorption_percent": 0.0}, "structure": {"cell": {"a": 5.567, "c": 11.905}, "sites": [["Ba", "2d", "1/3", "2/3", 0.0684], ["Ba", "2d", "1/3", "2/3", 0.7242], ["B", "2c", 0, 0, 0.1223], ["O", "6i", 0.1441, 0.8559, 0.8781], ["I", "2d", "1/3", "2/3", 0.387]], "relaxed_in": "r²SCAN", "starting_structure": "a guess, made by putting other elements into another crystal's structure, and relaxing or resizing it with learned potentials"}, "ground_state": {"method": "r²SCAN", "program": "dft", "energy_above_hull_meV_per_atom": 0, "magnetic_order": "none"}, "notes_on_the_results": {"notes": ["Every transition is moved up by 0.86 eV, which makes the least direct gap 5.22 eV, as in HSE06. That is also its band gap.", "The transition across r²SCAN's least direct gap, at Γ, is forbidden or nearly so: its Kane energy 2|p|²/m is under 0.01 eV. The first transition at that point whose mean Kane energy is 1 eV or more lies 0.84 eV higher.", "Direct absorption that is under 1 per μm, but can still matter in a thick piece, begins at the least direct gap of 5.22 eV.", "Some polarisation reaches 1 per μm at 5.74 eV, and at 5.97 eV all of them do, a spread of 0.23 eV. By axis, it is first reached at 5.74 eV across c and 5.97 eV along c. In between, the strongest absorption falls back to 1.1 per μm, at 5.83 eV.", "Up to 12 eV, the mean ε₂, smoothed by 0.1 eV, has peaks of 5.6 at 7.5 eV, 4.6 at 8.3 eV and 4.5 at 9.2 eV.", "The onsets share the error of HSE06's gap. In our tests on crystals other than halides to which it gave 4 to 6 eV, HSE06 missed 14 measured band gaps by 0.4 eV on average, nearly always too narrow, and 28 edges of absorption by as much, either way."]}, "run_times": {"this_property": ["HSE06 single point with band energies (14 atoms, 36 k-points, bands at 4 k-points): 23 s on 16 vCPUs (AMD EPYC).", "r²SCAN single point with independent-particle optics (14 atoms, 75 k-points, 138 bands, k·p interpolation between the k-points): 37 s on 4 vCPUs (Intel Xeon).", "r²SCAN single point with independent-particle optics (14 atoms, 75 k-points, 1 k-point for the optics, 51 empty bands): 13 s on 4 vCPUs (Intel Xeon).", "Together these used 9.5 vCPU-minutes."]}}